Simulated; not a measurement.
{"formula": "HgSb4Se7", "space_group": "P-3m1", "property": "refractive index and optical absorption", "method": {"name": "r²SCAN with spin–orbit coupling, by independent particles, with the shift that would give HSE06's gap without the coupling, and without excitons, local fields or phonons", "program": "dft"}, "notes": ["Optical spectrum by independent particles, in the DFT code with r²SCAN and spin–orbit coupling, on the structure that r²SCAN+rVV10 relaxed, without excitons, local fields or phonons. Each transition is smeared by 0.1 eV, which limits how well an onset is placed.", "The remaining notes are on the crystal's structure and ground state.", "The ground state's two gaps alone don't show whether spin–orbit coupling has inverted the bands."], "caution": "Some of these results are doubtful; see the notes after them.", "structure": {"cell": {"a": 4.057, "c": 22.287}, "sites": [["Hg", "1a", 0, 0, 0], ["Sb", "2d", "1/3", "2/3", 0.1551], ["Sb", "2d", "1/3", "2/3", 0.4163], ["Se", "1b", 0, 0, 0.5], ["Se", "2c", 0, 0, 0.2229], ["Se", "2d", "1/3", "2/3", 0.6525], ["Se", "2d", "1/3", "2/3", 0.9277]], "relaxed_in": "r²SCAN+rVV10", "starting_structure": "a calculated one, made by putting other elements into a structure from the Materials Project or the Crystallography Open Database and relaxing it with the learned potential PET-OMat"}, "values": {"refractive_index_at_589_nm": null, "onset_of_direct_absorption_at_1_per_μm_eV": null}, "ground_state": {"method": "r²SCAN+rVV10", "program": "dft", "energy_above_hull_meV_per_atom": 29, "magnetic_order": "none"}, "notes_on_the_results": {"notes": ["Since the unshifted direct gap with the coupling is so narrow, none of the figures in these notes is given as a value.", "Every transition is moved up by 0.17 eV, which without the coupling would make the least direct gap 0.33 eV, as in HSE06. The coupling narrows r²SCAN's least direct gap by 0.07 eV, to 0.09 eV, which the shift makes 0.26 eV. It narrows r²SCAN's band gap by 0.07 eV, and the same change turns the 0.33 eV in HSE06 into 0.26 eV.", "Averaged over polarisations, absorption reaches 1 per μm (10⁴ cm⁻¹) at 0.59 eV, which is 0.33 eV above the band gap of 0.26 eV, and 10 per μm at 1.05 eV. At 589 nm (2.10 eV) it is 53 per μm. Direct absorption that is under 1 per μm, but can still matter in a thick piece, begins at the least direct gap of 0.26 eV.", "Some polarisation reaches 1 per μm at 0.29 eV, and at 0.61 eV all of them do, a spread of 0.32 eV. By axis, it is first reached at 0.61 eV across c and 0.29 eV along c.", "Up to 7 eV, the mean ε₂, smoothed by 0.1 eV, has a peak of 34 at 2.9 eV.", "With the ions held, the mean permittivity is 26.18 in the static limit, for a long-wave index of 5.12 and a birefringence of 0.278. At 589 nm the mean refractive index is 5.31 (5.48 across c and 4.95 along c), with a birefringence of 0.531. That photon's energy lies above the direct gap, so the index there is the real part of a complex one, and can change fast with the wavelength. The mean index doesn't rise from 656 nm to 486, where it is 5.38 and 4.64, so it has no Abbe number.", "Sunlight (AM1.5G) offers 69.0 mA/cm² above the band gap of 0.26 eV, of which a film 500 nm thick on a mirror, with no reflection at its front, absorbs 64.3. With only the radiative loss of a perfect absorber with that gap, the film's efficiency would be 3.1%.", "Without the coupling, by the same functional and shift, absorption would reach 1 per μm at 0.73 eV, which is 0.40 eV above its band gap of 0.33 eV; the spread between polarisations would be 0.32 eV; at 589 nm the absorption would be 50 per μm and the index 5.37; the film's efficiency would be 5.8%.", "Local fields would lower the index and the absorption most for light polarised perpendicular to its layers. The shift exceeds the unshifted direct gap with the coupling, so the strength of the absorption near the edge is uncertain. With the coupling the unshifted direct gap is under 0.15 eV. In this sum one k-point at so narrow a gap stands for its whole cell of the mesh, or is missed, so the absorption near the edge and the permittivity can be out several times over.", "The remaining notes are on the crystal's structure and ground state.", "In r²SCAN+rVV10, a gap as narrow as this crystal's is often half the real one, or less."], "on_the_method": {"known_error": "Our tests don't cover a spectrum that fails its checks."}}, "run_times": {"this_property": ["r²SCAN single point, 2 runs (12 atoms): 9 s (36 k-points) and 20 s (162 k-points) on 4 vCPUs (Intel Xeon).", "r²SCAN single point with band energies (12 atoms, 144 k-points, bands at 71 k-points): 16 s on 16 vCPUs (Intel Xeon).", "r²SCAN single point with band energies, 2 runs (12 atoms, 144 k-points): 15 s (bands at 3 k-points) and 24 s (bands at 30 k-points) on 4 vCPUs (Intel Xeon).", "HSE06 single point with band energies, 3 runs (12 atoms, 98 k-points): from 46 s (bands at 4 k-points) to 60 s (bands at 7 k-points) on 16 vCPUs, summing to 2.7 min.", "r²SCAN+SOC single point with band energies (12 atoms, 98 k-points, with a search for the band edges over many further k-points): 14 s on 16 vCPUs (Intel Xeon).", "r²SCAN+SOC ground state and band symmetries (12 atoms, 72 k-points): 1.9 min on 16 vCPUs (Intel Xeon).", "r²SCAN+SOC single point with independent-particle optics (12 atoms, 144 k-points, 3,888-point k-mesh for the optics, 308 bands): 31 min on 16 vCPUs (Intel Xeon).", "r²SCAN single point with independent-particle optics (12 atoms, 144 k-points, 3,888-point k-mesh for the optics, 154 bands): 1.9 min on 16 vCPUs (Intel Xeon).", "r²SCAN single point with independent-particle optics (12 atoms, 144 k-points, 154 bands, k·p interpolation between the k-points): 89 s on 4 vCPUs (Intel Xeon).", "Together these used 10 vCPU-hours."]}}